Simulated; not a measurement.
{"material": "HfW₂ on Si(001)", "family": "metallic compounds on silicon and germanium", "design": {"semiconductor": "Si", "face": "(001)", "contact": "HfW2"}, "name": "HfW₂ on Si(001)", "semiconductor": "Si", "semiconductor_face": "(001)", "contact": "HfW2", "contact_structure": "relaxed from COD 1538989", "contact_space_group": "Fd-3m", "spin": "none, so any magnetic order is left out", "terminating_element": null, "segregated_element": null, "method": "Periodic cells of alternating semiconductor and contact, each with two interfaces and its own orientation of the contact, which takes the strain. The learned potential PET-MAD chose each cell's endings and arrangement. Our DFT code then relaxed all but the semiconductor's middle in r²SCAN (PAW, 480 eV). A barrier joins r²SCAN's Fermi level to the bulk's HSE06 band edges through the electrostatic potential in that middle, with spin–orbit coupling in the valence edge. It and the interface energy are means of the cell's two interfaces. The interface energy is against the bulk semiconductor and the strained contact, whose strain energy is the learned potential's, at the chemical potentials given, which are in the middle of any range that is left free, and against the pure element for any added atoms. That with no reservoir has each cell at the potentials that favour it least, of those that the two crystals allow. A relaxation has settled once its forces are under 0.12 eV/Å and the next step promises under 0.03 eV, or once they are under 0.35 eV/Å and two steps have gained under 0.03 eV.", "check_against_measurements": {"summary": "This method failed its comparison with measurements on such contacts. Against published barriers of 12 compound contacts on Si and Ge, half of them sputtered nitrides and most with one reading, it was 0.30 eV off (root mean square). The difference between two contacts was 0.36 eV off, which is worse than the 0.26 eV of predicting none, and had the right sign in only 7 of 18 pairs that differ by 0.2 eV or more. Three of the nitrides, including the worst miss, had an amorphous layer at the interface, which the calculation lacks, but it fails without them too. SiGe and interface energies are unchecked. So these values are this method's, and aren't known to be a real contact's.", "properties": {}}, "notes": ["every interface is clean and at 0 K; the search lets the outer 3 to 4 Å of each crystal mix, which for a reactive metal can take up most or all of the contact, as that may be only 11 Å thick", "the search is short and can miss the lowest arrangement, and the barriers have no image lowering or band bending", "the k-mesh is shifted to leave out the zone's centre, so states at a band's very edge aren't sampled; a negative barrier means that the Fermi level lies in the band, and its size is rough", "VASP supplied the band edges' small steps from the k-mesh to the true extrema, and the spin–orbit shift"], "caution": "Some of these results are doubtful; see the notes after them.", "electron_barrier_eV": 0.3, "hole_barrier_eV": 0.82, "hse06_band_gap_eV": 1.12, "interface_energy_J_per_m2": 0.28, "interface_energy_with_no_reservoir_J_per_m2": 0.45, "values_are": "means over the cells", "cells_without_a_result": 0, "barrier_standard_error_eV": 0.1, "barrier_standard_error_is": "from the 0.14 eV by which such a contact's cells usually scatter", "chemical_potentials_against_the_elements_eV": {"Si": 0.0, "Hf": -0.25, "W": -0.12}, "cells": [{"contact_face": "(100)", "contact_strains_percent": [1.4, 1.4], "area_angstrom2": 59.2, "formula": "Hf17Si65W27", "electron_barrier_eV": 0.3, "hole_barrier_eV": 0.82, "interface_energy_J_per_m2": 0.34, "rough_electron_barriers_at_the_semiconductors_upper_and_lower_faces_from_the_field_in_its_middle_eV": [0.37, 0.23], "depth_of_the_deepest_atom_whose_bonding_differs_from_the_bulks_angstrom": 5.4, "k_mesh": [4, 4, 1], "largest_force_eV_per_angstrom": 0.058, "relaxation_settled": true, "thickest_mixed_layer_angstrom": 2.0, "contact_atoms": 44, "contact_atoms_over_3.6_angstrom_from_the_semiconductors": 25, "structure_from_the_learned_potential": {"lattice_angstrom": [[7.693, 0.0, 0.0], [0.0, 7.693, 0.0], [3.373, 3.569, 34.758]], "species": ["W", "W", "W", "W", "Hf", "Hf", "W", "W", "W", "W", "Hf", "Hf", "Si", "Si", "Si", "Si", "Si", "Si", "Si", "Si", "Hf", "Si", "Si", "Si", "Si", "Si", "Si", "Si", "Si", "Si", "Si", "Si", "Si", "Si", "Si", "Si", "Si", "Si", "Si", "Si", "Si", "Si", "Si", "Si", "Si", "Si", "Si", "Si", "Si", "Si", "Si", "Si", "Si", "Si", "Si", "Si", "Si", "Si", "Si", "Si", "Si", "Si", "Si", "Si", "Si", "Si", "Si", "Si", "Si", "Si", "Si", "Si", "Si", "Si", "Si", "Si", "Si", "Hf", "Hf", "W", "W", "W", "Si", "Hf", "Hf", "W", "W", "W", "W", "Hf", "Hf", "W", "W", "W", "W", "Hf", "Hf", "W", "W", "W", "W", "Hf", "Hf", "W", "W", "W", "W", "Hf", "Hf"], "cartesian_positions_angstrom": [[1.342, 4.79, -13.059], [7.141, 2.867, -13.054], [3.275, 6.729, -13.052], [5.204, 0.932, -13.055], [2.327, 1.929, -12.19], [6.159, 5.783, -12.165], [5.163, 2.934, -11.286], [1.279, 6.742, -11.206], [3.264, 4.816, -11.119], [7.126, 0.982, -11.047], [0.37, 3.837, -10.274], [4.203, 7.628, -10.284], [1.592, 1.028, -9.679], [3.255, 2.727, -9.665], [5.319, 4.88, -9.642], [6.989, 6.573, -9.606], [5.683, 1.964, -9.044], [2.068, 5.834, -8.977], [2.054, 3.791, -7.766], [5.768, 7.62, -7.722], [0.139, 1.923, -7.663], [5.73, 3.887, -7.515], [2.067, 7.651, -7.489], [3.82, 3.852, -6.142], [3.955, -0.006, -6.114], [0.013, 3.938, -6.136], [0.005, -0.087, -6.144], [3.846, 5.77, -4.76], [3.846, 1.923, -4.76], [0.0, 5.77, -4.76], [0.0, 1.923, -4.76], [5.77, 1.923, -3.4], [5.77, 5.77, -3.4], [1.923, 1.923, -3.4], [1.923, 5.77, -3.4], [5.77, 3.846, -2.04], [5.77, 7.693, -2.04], [1.923, 3.846, -2.04], [1.923, 7.693, -2.04], [0.0, 0.0, -0.68], [0.0, 3.846, -0.68], [3.846, 0.0, -0.68], [3.846, 3.846, -0.68], [0.0, 1.923, 0.68], [0.0, 5.77, 0.68], [3.846, 1.923, 0.68], [3.846, 5.77, 0.68], [1.923, 5.77, 2.04], [1.923, 1.923, 2.04], [5.77, 5.77, 2.04], [5.77, 1.923, 2.04], [1.923, 7.693, 3.4], [1.923, 3.846, 3.4], [5.77, 7.693, 3.4], [5.77, 3.846, 3.4], [3.846, 3.846, 4.76], [3.846, 0.0, 4.76], [0.0, 3.846, 4.76], [0.0, 0.0, 4.76], [3.843, 5.773, 6.125], [3.839, 1.917, 6.126], [7.716, 5.761, 6.135], [7.684, 1.932, 6.11], [5.775, 5.727, 7.459], [1.902, 1.956, 7.47], [5.772, 1.866, 7.466], [1.943, 5.75, 7.524], [1.929, 0.038, 8.83], [5.762, 3.795, 8.816], [5.766, 7.62, 8.854], [1.954, 3.82, 8.94], [3.838, 0.088, 10.165], [7.656, 3.753, 10.185], [0.708, 0.609, 10.757], [3.014, 2.61, 10.77], [6.776, 6.597, 10.806], [4.596, 4.424, 10.801], [5.737, 1.71, 11.414], [1.876, 5.553, 11.425], [4.66, 6.53, 12.25], [0.959, 2.556, 12.257], [6.641, 4.612, 12.355], [2.673, 0.696, 12.638], [3.761, 3.538, 13.292], [7.626, 7.422, 13.302], [0.906, 4.522, 14.167], [4.743, 0.704, 14.16], [6.665, 2.607, 14.167], [2.808, 6.434, 14.189], [1.842, 1.642, 15.134], [5.694, 5.49, 15.094], [2.807, 4.501, 16.064], [6.674, 0.679, 16.058], [4.739, 2.595, 16.048], [0.891, 6.441, 16.057], [3.774, 7.404, 16.994], [7.618, 3.557, 17.0], [4.737, 4.52, 17.937], [0.889, 0.674, 17.944], [2.814, 2.595, 17.944], [6.656, 6.44, 17.936], [5.694, 1.635, 18.879], [1.849, 5.478, 18.882], [6.65, 4.518, 19.817], [2.807, 0.675, 19.817], [0.89, 2.598, 19.835], [4.733, 6.443, 19.828], [7.615, 7.411, 20.769], [3.768, 3.561, 20.791]]}, "structure_relaxed_in_r2scan": {"lattice_angstrom": [[7.693, 0.0, 0.0], [0.0, 7.693, 0.0], [3.424, 3.538, 34.784]], "species": ["W", "W", "W", "W", "Hf", "Hf", "W", "W", "W", "W", "Hf", "Hf", "Si", "Si", "Si", "Si", "Si", "Si", "Si", "Si", "Hf", "Si", "Si", "Si", "Si", "Si", "Si", "Si", "Si", "Si", "Si", "Si", "Si", "Si", "Si", "Si", "Si", "Si", "Si", "Si", "Si", "Si", "Si", "Si", "Si", "Si", "Si", "Si", "Si", "Si", "Si", "Si", "Si", "Si", "Si", "Si", "Si", "Si", "Si", "Si", "Si", "Si", "Si", "Si", "Si", "Si", "Si", "Si", "Si", "Si", "Si", "Si", "Si", "Si", "Si", "Si", "Si", "Hf", "Hf", "W", "W", "W", "Si", "Hf", "Hf", "W", "W", "W", "W", "Hf", "Hf", "W", "W", "W", "W", "Hf", "Hf", "W", "W", "W", "W", "Hf", "Hf", "W", "W", "W", "W", "Hf", "Hf"], "cartesian_positions_angstrom": [[1.318, 4.796, -13.093], [7.09, 2.865, -13.099], [3.226, 6.71, -13.083], [5.171, 0.932, -13.094], [2.271, 1.95, -12.242], [6.107, 5.783, -12.194], [5.152, 2.926, -11.314], [1.272, 6.725, -11.234], [3.233, 4.819, -11.14], [7.076, 0.99, -11.096], [0.355, 3.797, -10.299], [4.15, 7.66, -10.312], [1.536, 1.048, -9.734], [3.214, 2.73, -9.669], [5.311, 4.861, -9.648], [6.955, 6.603, -9.629], [5.649, 1.984, -9.059], [2.056, 5.821, -8.971], [2.032, 3.766, -7.756], [5.703, 7.664, -7.802], [0.099, 1.892, -7.694], [5.721, 3.861, -7.522], [2.087, 7.674, -7.523], [3.804, 3.854, -6.146], [3.958, -0.019, -6.126], [-0.009, 3.914, -6.113], [0.035, -0.066, -6.135], [3.846, 5.77, -4.76], [3.846, 1.923, -4.76], [0.0, 5.77, -4.76], [0.0, 1.923, -4.76], [5.77, 1.923, -3.4], [5.77, 5.77, -3.4], [1.923, 1.923, -3.4], [1.923, 5.77, -3.4], [5.77, 3.846, -2.04], [5.77, 7.693, -2.04], [1.923, 3.846, -2.04], [1.923, 7.693, -2.04], [0.0, 0.0, -0.68], [0.0, 3.846, -0.68], [3.846, 0.0, -0.68], [3.846, 3.846, -0.68], [0.0, 1.923, 0.68], [0.0, 5.77, 0.68], [3.846, 1.923, 0.68], [3.846, 5.77, 0.68], [1.923, 5.77, 2.04], [1.923, 1.923, 2.04], [5.77, 5.77, 2.04], [5.77, 1.923, 2.04], [1.923, 7.693, 3.4], [1.923, 3.846, 3.4], [5.77, 7.693, 3.4], [5.77, 3.846, 3.4], [3.846, 3.846, 4.76], [3.846, 0.0, 4.76], [0.0, 3.846, 4.76], [0.0, 0.0, 4.76], [3.845, 5.784, 6.12], [3.836, 1.918, 6.131], [7.713, 5.768, 6.138], [7.694, 1.941, 6.108], [5.767, 5.755, 7.474], [1.901, 2.004, 7.488], [5.781, 1.885, 7.47], [1.949, 5.788, 7.523], [1.93, 0.078, 8.829], [5.768, 3.813, 8.82], [5.779, 7.658, 8.87], [1.965, 3.887, 8.953], [3.84, 0.099, 10.185], [7.663, 3.742, 10.196], [0.692, 0.522, 10.794], [3.0, 2.56, 10.782], [6.738, 6.56, 10.864], [4.606, 4.344, 10.837], [5.743, 1.641, 11.494], [1.856, 5.456, 11.515], [4.631, 6.484, 12.264], [0.947, 2.508, 12.257], [6.644, 4.533, 12.392], [2.64, 0.661, 12.68], [3.755, 3.499, 13.34], [7.615, 7.375, 13.353], [0.89, 4.458, 14.21], [4.738, 0.651, 14.187], [6.664, 2.569, 14.212], [2.799, 6.38, 14.22], [1.829, 1.596, 15.17], [5.7, 5.441, 15.116], [2.801, 4.468, 16.095], [6.658, 0.632, 16.086], [4.736, 2.545, 16.078], [0.896, 6.395, 16.092], [3.774, 7.361, 16.997], [7.618, 3.516, 17.006], [4.741, 4.471, 17.951], [0.889, 0.632, 17.952], [2.822, 2.549, 17.953], [6.664, 6.396, 17.954], [5.697, 1.599, 18.898], [1.857, 5.44, 18.903], [6.66, 4.473, 19.827], [2.817, 0.634, 19.821], [0.894, 2.559, 19.833], [4.74, 6.408, 19.824], [7.626, 7.376, 20.772], [3.775, 3.527, 20.792]]}}, {"contact_face": "(111)", "contact_strains_percent": [1.4, -2.4], "area_angstrom2": 74.0, "formula": "Hf28Si92W39", "electron_barrier_eV": 0.3, "hole_barrier_eV": 0.82, "interface_energy_J_per_m2": 0.22, "rough_electron_barriers_at_the_semiconductors_upper_and_lower_faces_from_the_field_in_its_middle_eV": [0.4, 0.2], "depth_of_the_deepest_atom_whose_bonding_differs_from_the_bulks_angstrom": 4.2, "k_mesh": [6, 2, 1], "largest_force_eV_per_angstrom": 0.073, "relaxation_settled": true, "thickest_mixed_layer_angstrom": 2.2, "contact_atoms": 67, "contact_atoms_over_3.6_angstrom_from_the_semiconductors": 45, "structure_from_the_learned_potential": {"lattice_angstrom": [[3.846, 3.846, 0.0], [-11.539, 7.693, 0.0], [1.371, -2.275, 40.418]], "species": ["W", "W", "W", "W", "W", "W", "W", "W", "W", "Hf", "Hf", "Hf", "W", "W", "W", "Hf", "Hf", "Hf", "Si", "Si", "Si", "Si", "Si", "Si", "Si", "Hf", "Si", "Si", "Hf", "Si", "Si", "Si", "Si", "Si", "Si", "Si", "Si", "Si", "Si", "Si", "Si", "Si", "Si", "Si", "Si", "Si", "Si", "Si", "Si", "Si", "Si", "Si", "Si", "Si", "Si", "Si", "Si", "Si", "Si", "Si", "Si", "Si", "Si", "Si", "Si", "Si", "Si", "Si", "Si", "Si", "Si", "Si", "Si", "Si", "Si", "Si", "Si", "Si", "Si", "Si", "Si", "Si", "Si", "Si", "Si", "Si", "Si", "Si", "Si", "Si", "Si", "Si", "Si", "Si", "Si", "Si", "Si", "Si", "Si", "Si", "Si", "Si", "Si", "Hf", "Si", "Hf", "Si", "Si", "Si", "Si", "Si", "Si", "Si", "Si", "Hf", "Hf", "Hf", "W", "W", "W", "Hf", "Hf", "Hf", "W", "W", "W", "W", "W", "W", "W", "W", "W", "Hf", "Hf", "Hf", "W", "W", "W", "Hf", "Hf", "Hf", "W", "W", "W", "W", "W", "W", "W", "W", "W", "Hf", "Hf", "Hf", "W", "W", "W", "Hf", "Hf", "Hf"], "cartesian_positions_angstrom": [[-4.869, 6.902, -15.228], [-7.446, 7.56, -15.2], [-5.504, 9.498, -15.188], [-4.238, 4.332, -15.174], [-1.022, 1.147, -15.154], [0.906, 3.071, -15.143], [-2.3, 6.256, -15.155], [-9.999, 8.206, -15.139], [0.258, 5.628, -15.105], [-8.072, 10.135, -13.611], [-1.687, 3.707, -13.57], [-6.783, 4.963, -13.587], [-5.924, 8.026, -13.05], [0.429, 1.632, -12.882], [-0.781, 6.634, -12.869], [-3.886, 5.903, -12.589], [1.368, 4.509, -12.439], [-8.94, 7.196, -12.386], [-6.481, 6.4, -11.238], [-2.996, 3.752, -11.192], [-7.018, 9.232, -11.193], [-4.366, 8.418, -11.153], [3.804, 3.821, -11.135], [-9.467, 9.635, -11.006], [-0.68, 2.93, -10.968], [-5.7, 3.856, -10.576], [-0.178, 5.474, -10.435], [-3.761, 5.806, -9.931], [-7.765, 7.705, -9.181], [-5.624, 9.472, -9.158], [-1.936, 1.999, -9.13], [-5.798, 5.801, -8.718], [-1.81, 5.698, -8.684], [-9.505, 9.665, -8.679], [1.946, 3.982, -7.575], [-9.788, 7.62, -7.538], [-1.9, 3.73, -7.481], [-5.748, 7.754, -7.424], [-1.882, 7.684, -7.41], [3.776, 3.847, -6.112], [-3.832, 7.691, -6.096], [-7.78, 7.692, -6.147], [0.042, 3.848, -6.15], [-3.797, 3.849, -6.098], [0.0, 1.923, -4.76], [-7.693, 5.77, -4.76], [-7.693, 9.616, -4.76], [0.0, 5.77, -4.76], [-3.846, 5.77, -4.76], [-5.77, 9.616, -3.4], [-1.923, 5.77, -3.4], [-5.77, 5.77, -3.4], [1.923, 1.923, -3.4], [-1.923, 1.923, -3.4], [-9.616, 7.693, -2.04], [-1.923, 7.693, -2.04], [-5.77, 7.693, -2.04], [1.923, 3.846, -2.04], [-1.923, 3.846, -2.04], [-3.846, 7.693, -0.68], [0.0, 3.846, -0.68], [-3.846, 3.846, -0.68], [-7.693, 7.693, -0.68], [3.846, 3.846, -0.68], [-7.693, 5.77, 0.68], [0.0, 5.77, 0.68], [-3.846, 5.77, 0.68], [-7.693, 9.616, 0.68], [0.0, 1.923, 0.68], [-1.923, 5.77, 2.04], [1.923, 1.923, 2.04], [-1.923, 1.923, 2.04], [-5.77, 5.77, 2.04], [-5.77, 9.616, 2.04], [-1.923, 7.693, 3.4], [1.923, 3.846, 3.4], [-1.923, 3.846, 3.4], [-5.77, 7.693, 3.4], [-9.616, 7.693, 3.4], [0.0, 3.846, 4.76], [-7.693, 7.693, 4.76], [3.846, 3.846, 4.76], [-3.846, 3.846, 4.76], [-3.846, 7.693, 4.76], [0.096, 5.78, 6.1], [-7.73, 9.617, 6.186], [-0.005, 1.926, 6.156], [-3.811, 5.768, 6.078], [-7.782, 5.756, 6.106], [-5.811, 5.599, 7.306], [-1.833, 5.826, 7.369], [1.876, 1.925, 7.585], [-5.81, 9.604, 7.584], [-1.888, 1.959, 7.585], [-5.795, 7.398, 8.683], [-1.862, 4.029, 8.806], [-5.692, 3.822, 8.823], [1.86, 3.873, 8.999], [-9.668, 7.716, 9.034], [-3.808, 7.054, 9.953], [-3.792, 4.646, 9.986], [-0.047, 4.413, 10.283], [3.721, 3.742, 10.454], [-5.941, 9.174, 10.476], [-7.212, 6.614, 10.632], [-9.18, 8.3, 11.674], [-2.878, 1.97, 12.213], [-3.441, 4.36, 12.28], [-4.043, 7.334, 12.311], [-0.987, 3.709, 12.32], [-6.094, 5.208, 12.351], [1.697, 3.064, 12.411], [-7.378, 10.245, 12.526], [-8.456, 5.856, 12.638], [-0.294, 1.294, 13.603], [-6.592, 7.781, 13.64], [-1.527, 6.459, 13.65], [-4.469, 5.676, 14.133], [0.588, 4.333, 14.211], [-9.656, 7.006, 14.348], [-2.394, 3.49, 14.828], [-8.82, 9.892, 14.86], [-3.61, 8.66, 14.889], [-3.01, 6.087, 16.392], [-4.936, 4.161, 16.39], [-5.561, 6.732, 16.41], [2.088, 4.797, 16.416], [-0.473, 5.447, 16.401], [0.154, 2.866, 16.422], [-8.124, 7.38, 16.458], [-6.217, 9.288, 16.457], [-10.742, 8.017, 16.456], [-3.658, 8.661, 18.086], [-2.398, 3.527, 18.064], [-8.81, 9.941, 18.104], [-1.535, 6.521, 18.612], [-0.267, 1.392, 18.635], [-6.66, 7.807, 18.639], [-4.528, 5.674, 19.176], [0.587, 4.389, 19.189], [-9.662, 6.957, 19.214], [-3.902, 3.115, 20.821], [1.226, 1.835, 20.855], [-5.182, 8.249, 20.841], [-1.978, 5.04, 20.823], [3.146, 3.758, 20.853], [-7.105, 6.326, 20.84], [-2.617, 7.606, 20.824], [-1.339, 2.473, 20.838], [-7.75, 8.89, 20.854], [-4.551, 5.694, 22.466], [0.577, 4.403, 22.5], [-9.68, 6.976, 22.504], [-2.419, 3.554, 23.029], [-8.834, 9.971, 23.067], [-3.702, 8.692, 23.039], [-1.567, 6.548, 23.574], [-0.287, 1.42, 23.612], [-6.696, 7.842, 23.595]]}, "structure_relaxed_in_r2scan": {"lattice_angstrom": [[3.846, 3.846, 0.0], [-11.539, 7.693, 0.0], [1.417, -2.294, 40.442]], "species": ["W", "W", "W", "W", "W", "W", "W", "W", "W", "Hf", "Hf", "Hf", "W", "W", "W", "Hf", "Hf", "Hf", "Si", "Si", "Si", "Si", "Si", "Si", "Si", "Hf", "Si", "Si", "Hf", "Si", "Si", "Si", "Si", "Si", "Si", "Si", "Si", "Si", "Si", "Si", "Si", "Si", "Si", "Si", "Si", "Si", "Si", "Si", "Si", "Si", "Si", "Si", "Si", "Si", "Si", "Si", "Si", "Si", "Si", "Si", "Si", "Si", "Si", "Si", "Si", "Si", "Si", "Si", "Si", "Si", "Si", "Si", "Si", "Si", "Si", "Si", "Si", "Si", "Si", "Si", "Si", "Si", "Si", "Si", "Si", "Si", "Si", "Si", "Si", "Si", "Si", "Si", "Si", "Si", "Si", "Si", "Si", "Si", "Si", "Si", "Si", "Si", "Si", "Hf", "Si", "Hf", "Si", "Si", "Si", "Si", "Si", "Si", "Si", "Si", "Hf", "Hf", "Hf", "W", "W", "W", "Hf", "Hf", "Hf", "W", "W", "W", "W", "W", "W", "W", "W", "W", "Hf", "Hf", "Hf", "W", "W", "W", "Hf", "Hf", "Hf", "W", "W", "W", "W", "W", "W", "W", "W", "W", "Hf", "Hf", "Hf", "W", "W", "W", "Hf", "Hf", "Hf"], "cartesian_positions_angstrom": [[-4.901, 6.928, -15.245], [-7.464, 7.585, -15.224], [-5.529, 9.513, -15.218], [-4.266, 4.346, -15.197], [-1.046, 1.156, -15.181], [0.875, 3.076, -15.178], [-2.327, 6.276, -15.195], [-10.026, 8.227, -15.163], [0.226, 5.636, -15.155], [-8.092, 10.168, -13.634], [-1.708, 3.701, -13.625], [-6.793, 4.986, -13.612], [-5.939, 8.052, -13.045], [0.411, 1.63, -12.871], [-0.791, 6.645, -12.892], [-3.901, 5.931, -12.635], [1.341, 4.506, -12.519], [-8.938, 7.212, -12.442], [-6.485, 6.405, -11.235], [-3.002, 3.822, -11.216], [-7.022, 9.275, -11.169], [-4.36, 8.399, -11.155], [3.747, 3.842, -11.061], [-9.46, 9.683, -11.012], [-0.694, 3.019, -10.983], [-5.704, 3.845, -10.536], [-0.133, 5.481, -10.417], [-3.773, 5.788, -9.933], [-7.77, 7.674, -9.176], [-5.556, 9.403, -9.184], [-1.888, 2.001, -9.128], [-5.818, 5.8, -8.706], [-1.795, 5.679, -8.687], [-9.433, 9.694, -8.69], [1.934, 3.992, -7.573], [-9.785, 7.67, -7.512], [-1.896, 3.719, -7.47], [-5.745, 7.746, -7.4], [-1.868, 7.691, -7.428], [3.767, 3.852, -6.108], [-3.81, 7.69, -6.101], [-7.779, 7.69, -6.139], [0.04, 3.846, -6.143], [-3.798, 3.844, -6.098], [0.0, 1.923, -4.76], [-7.693, 5.77, -4.76], [-7.693, 9.616, -4.76], [0.0, 5.77, -4.76], [-3.846, 5.77, -4.76], [-5.77, 9.616, -3.4], [-1.923, 5.77, -3.4], [-5.77, 5.77, -3.4], [1.923, 1.923, -3.4], [-1.923, 1.923, -3.4], [-9.616, 7.693, -2.04], [-1.923, 7.693, -2.04], [-5.77, 7.693, -2.04], [1.923, 3.846, -2.04], [-1.923, 3.846, -2.04], [-3.846, 7.693, -0.68], [0.0, 3.846, -0.68], [-3.846, 3.846, -0.68], [-7.693, 7.693, -0.68], [3.846, 3.846, -0.68], [-7.693, 5.77, 0.68], [0.0, 5.77, 0.68], [-3.846, 5.77, 0.68], [-7.693, 9.616, 0.68], [0.0, 1.923, 0.68], [-1.923, 5.77, 2.04], [1.923, 1.923, 2.04], [-1.923, 1.923, 2.04], [-5.77, 5.77, 2.04], [-5.77, 9.616, 2.04], [-1.923, 7.693, 3.4], [1.923, 3.846, 3.4], [-1.923, 3.846, 3.4], [-5.77, 7.693, 3.4], [-9.616, 7.693, 3.4], [0.0, 3.846, 4.76], [-7.693, 7.693, 4.76], [3.846, 3.846, 4.76], [-3.846, 3.846, 4.76], [-3.846, 7.693, 4.76], [0.092, 5.779, 6.099], [-7.724, 9.614, 6.179], [0.002, 1.926, 6.154], [-3.797, 5.766, 6.081], [-7.782, 5.753, 6.102], [-5.804, 5.566, 7.289], [-1.83, 5.8, 7.388], [1.89, 1.914, 7.58], [-5.807, 9.584, 7.57], [-1.887, 1.95, 7.57], [-5.809, 7.383, 8.635], [-1.841, 3.994, 8.824], [-5.707, 3.81, 8.832], [1.9, 3.864, 8.979], [-9.622, 7.72, 9.055], [-3.848, 7.067, 9.929], [-3.792, 4.654, 9.973], [0.005, 4.376, 10.29], [3.739, 3.798, 10.457], [-6.003, 9.168, 10.434], [-7.302, 6.601, 10.555], [-9.221, 8.332, 11.676], [-2.899, 2.018, 12.174], [-3.419, 4.397, 12.27], [-3.981, 7.336, 12.298], [-1.05, 3.741, 12.306], [-6.117, 5.241, 12.329], [1.69, 3.076, 12.398], [-7.402, 10.254, 12.495], [-8.5, 5.821, 12.589], [-0.317, 1.331, 13.637], [-6.604, 7.824, 13.705], [-1.512, 6.504, 13.735], [-4.48, 5.702, 14.135], [0.552, 4.357, 14.193], [-9.656, 7.024, 14.306], [-2.402, 3.53, 14.869], [-8.821, 9.926, 14.874], [-3.607, 8.68, 14.903], [-3.02, 6.111, 16.416], [-4.942, 4.186, 16.42], [-5.573, 6.755, 16.434], [2.093, 4.817, 16.431], [-0.462, 5.459, 16.424], [0.159, 2.894, 16.44], [-8.136, 7.399, 16.471], [-6.217, 9.32, 16.474], [-10.735, 8.038, 16.462], [-3.657, 8.674, 18.092], [-2.391, 3.544, 18.077], [-8.804, 9.955, 18.106], [-1.532, 6.537, 18.638], [-0.26, 1.41, 18.653], [-6.658, 7.827, 18.659], [-4.523, 5.686, 19.175], [0.599, 4.4, 19.188], [-9.655, 6.968, 19.208], [-3.896, 3.124, 20.834], [1.23, 1.844, 20.857], [-5.174, 8.26, 20.848], [-1.971, 5.045, 20.832], [3.154, 3.766, 20.853], [-7.098, 6.338, 20.846], [-2.611, 7.616, 20.834], [-1.332, 2.482, 20.843], [-7.744, 8.899, 20.857], [-4.544, 5.7, 22.483], [0.583, 4.408, 22.504], [-9.673, 6.983, 22.514], [-2.408, 3.552, 23.025], [-8.824, 9.974, 23.058], [-3.689, 8.698, 23.033], [-1.554, 6.553, 23.58], [-0.278, 1.42, 23.609], [-6.686, 7.851, 23.604]]}}], "notes_on_the_results": {"notes": ["in all of its cells the two crystals have mixed, so the interface isn't abrupt: the barrier there is that of the mixed layer found, and not of the contact's own crystal and face, and the interface energy includes the heat of that reaction, as far as this thin cell and short search let it go", "the search could add or remove atoms at the chemical potentials given, as if from a reservoir, and the interface energy includes what that gained; had the two crystals been their only source, with pure elements left over, the same cells would give 0.45 J/m², or less if those elements reacted in turn"]}, "run_times": ["structure search with the learned potential PET-MAD, 3 runs (109 to 159 atoms): 436 to 1,344 s each on 16 vCPUs (AMD EPYC, Intel Xeon).", "r²SCAN relaxation in our DFT code, 2 runs (109 to 159 atoms): 101 to 489 s each on 16 vCPUs (AMD EPYC).", "r²SCAN single point in our DFT code (109 atoms): 492 s on 16 vCPUs (AMD EPYC).", "r²SCAN single point in our DFT code (159 atoms): 264 s on 16 vCPUs (AMD EPYC)."]}